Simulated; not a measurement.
{"formula": "K2Pb3(CO3)3F2", "space_group": "P6_3/mmc", "property": "Bader charges", "method": {"name": "r²SCAN+rVV10, with Bader's analysis of the density", "program": "our DFT code", "known_error": "In our tests on over 100 crystals, our DFT code's and VASP's mean charges of an element differed by 0.01 e in the median, and by about 0.3 e at most, in perchlorates, where our DFT code's match a calculation with all the electrons."}, "notes": ["A Bader charge is not an oxidation state: in a salt it's usually smaller, and in an alloy it also counts how the atoms share the space.", "Our own script averages the atoms' charges, and gives any maximum of the density on a bond between two like atoms of a non-metal or metalloid to those atoms.", "The values leave out spin–orbit coupling.", "The remaining notes are on the crystal's structure and ground state.", "The gap in r²SCAN+rVV10 is typically 20 to 30% too narrow, by our tests.", "With spin–orbit coupling a gap in r²SCAN+rVV10 is usually too narrow, so it needn't be nearer the real one than the gap without."], "caution": "The crystal's structure or ground state is in some doubt; see the notes after the results.", "structure": {"cell": {"a": 5.272, "c": 23.001}, "sites": [["K", "4f", "1/3", "2/3", 0.6533], ["Pb", "2c", "1/3", "2/3", 0.25], ["Pb", "4f", "1/3", "2/3", 0.0463], ["C", "2b", 0, 0, 0.25], ["C", "4e", 0, 0, 0.0649], ["O", "6h", 0.8589, 0.7178, 0.25], ["O", "12k", 0.1411, 0.2822, 0.5646], ["F", "4f", "1/3", "2/3", 0.1451]], "relaxed_in": "r²SCAN+rVV10", "starting_structure": "a measured one from the Crystallography Open Database"}, "values": {"mean_charges_e": {"K": 0.89, "Pb": 1.5, "C": 2.33, "O": -1.3, "F": -0.8}, "mean_basin_volumes_Å3": {"K": 18.9, "Pb": 20.2, "C": 3.4, "O": 14.7, "F": 16.9}}, "ground_state": {"method": "r²SCAN+rVV10", "program": "our DFT code", "energy_above_hull_meV_per_atom": 2, "magnetic_order": "none"}, "notes_on_the_results": {"notes": ["The remaining notes are on the crystal's structure and ground state.", "The ground state's band edges weren't searched for again with spin–orbit coupling, so its gap with that may be too wide."]}, "run_times": {"this_property": ["Our DFT code, r²SCAN+rVV10 single point with Bader charges (38 atoms, 98 k-points): 23 s on 16 vCPUs (AMD EPYC)."]}}